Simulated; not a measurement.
{"material": "amorphous Si₀.₆Al₀.₄O₁.₈ on InAs", "family": "amorphous insulators on silicon, germanium and other cubic channels", "design": {"channel": "InAs", "host": "Si", "guest": "Al", "share": 0.4, "nitrogen": 0}, "what": "one periodic stack of amorphous Si₀.₆Al₀.₄O₁.₈ and InAs(001), with two interfaces", "formula": "Al26In48As40O129Si39", "method": "A stack is periodic, with two abrupt interfaces on InAs(001), and has no native oxide, interlayer, hydrogen or fixed charge. Both of the channel's faces end in In. The insulator has just enough extra anions to take the electrons of the faces' cut bonds. The insulator was melted and quenched between the faces by the learned potential PET-MAD, with every mass set to 25 u, under restraints that keep the channel whole, its back bonds free of anions, the anions apart and the film unpolarised. Then r²SCAN relaxed it for up to about eight steps at one k-point, with the channel's inner planes held, and lined up the two sides by the potentials at their atoms. The insulator's edges are medians over 6 cells of the glass alone, which PET-MAD quenched and r²SCAN relaxed. They are from PBE0 with 1/ε∞ of exact exchange, in one snapshot of PET-MAD's zero-point and 300 K vibrations. The channel's edges are HSE06's at r²SCAN's lattice, with the valence edge raised as spin–orbit coupling raises r²SCAN's. The code is our DFT code, but for the channel's lattice and spin–orbit shift and the glass's ε∞, which are VASP's.", "check_against_measurements": {"summary": "This method failed its check, against internal photoemission from one group on 12 channels and photoemission from seven groups on silicon. Between channels, a change in the insulator's conduction edge over the channel's valence edge was 0.68 eV off (root mean square), where 0.5 was allowed and predicting no change gives 0.70. A change of insulator was 0.69 eV off for electrons, against 0.64, and 0.87 for holes, against 0.92. Without silica, both were about twice as far off as predicting no change. Against internal photoemission, the conduction edges of insulators other than silica lay 0.5 eV too low on silicon, on average, and 0.5 eV too high on germanium. Barriers for holes were 0.7 eV too high on average, and Al₂O₃'s and HfO₂'s on silicon 0.9 to 2.3 eV too high. Nine of the alloy channels weren't compared, SiGe among them. The channel's gap, which the barrier for electrons subtracts, is unchecked, as are the density, the permittivity and the bonds.", "properties": {}}, "caveats": ["The potential feels no long-range field, and it sets where the ions near the interface end up, and so the interface's dipole. Melting eight pairs again in r²SCAN moved their mean barriers by up to 0.7 eV, and the standard errors leave that out.", "A stack has a gap if r²SCAN gives it over 0.3 eV at its one k-point. The others are averaged in, and the mean is unsound if they are the majority.", "By our own rule, a cell is partly crystallised if its cations' strongest Bragg peak is over half a perfect crystal's. Glassy ones have 0.15 to 0.4 of it, and some lie between.", "The hybrid's gaps of these glasses can miss those of real films by about 2 eV either way. Silica's is 9.9 eV against a measured 8.9 (Afanas'ev and Stesmans, 2000)."], "this_stack": {"electron_barrier_ev": 5.535, "hole_barrier_ev": 2.933, "r2scan_gap_at_one_k_point_ev": 1.059}, "mean_of_all_stacks": {"electron_barrier_ev": 5.133, "hole_barrier_ev": 3.338, "percent_with_a_gap": 90.0}, "partly_crystallised": false, "strongest_bragg_peak_of_the_cations": 0.153, "mean_atom_of_the_channel_faces": {"bonds_to_insulator_anions": 2.25, "bonds_to_insulator_cations": 0.5, "bonds_along_the_face": 0.0, "share_with_under_four_bonds": 0.0}, "largest_force_left_ev_angstrom": 0.621, "quench_ps": 13.8, "structure_from_learned_potential": {"lattice_angstrom": [[12.219, 0.0, 0.0], [0.0, 12.219, 0.0], [0.0, 0.0, 35.388]], "sites_fractional": [["In", 0.9822, 0.979, 0.433], ["In", 0.2626, 0.2555, 0.4122], ["In", 0.0094, 0.5585, 0.4433], ["In", 0.2378, 0.7716, 0.4249], ["In", 0.4794, 0.9604, 0.4355], ["In", 0.7645, 0.2526, 0.4269], ["In", 0.5179, 0.5035, 0.4242], ["In", 0.7734, 0.7794, 0.4208], ["As", 0.1089, 0.3902, 0.3928], ["As", 0.3966, 0.1144, 0.3865], ["As", 0.119, 0.8908, 0.3819], ["As", 0.3731, 0.6285, 0.3908], ["As", 0.6323, 0.3672, 0.3837], ["As", 0.8779, 0.1143, 0.3866], ["As", 0.6155, 0.876, 0.385], ["As", 0.8869, 0.6289, 0.3841], ["In", 0.0001, 0.253, 0.3459], ["In", 0.2567, 0.0055, 0.343], ["In", 0.0038, 0.7531, 0.3421], ["In", 0.2444, 0.4991, 0.3465], ["In", 0.5045, 0.2491, 0.3424], ["In", 0.7477, 0.9997, 0.3433], ["In", 0.4961, 0.7449, 0.3435], ["In", 0.7564, 0.5038, 0.3446], ["As", 0.125, 0.125, 0.3021], ["As", 0.375, 0.375, 0.3021], ["As", 0.125, 0.625, 0.3021], ["As", 0.375, 0.875, 0.3021], ["As", 0.625, 0.125, 0.3021], ["As", 0.875, 0.375, 0.3021], ["As", 0.625, 0.625, 0.3021], ["As", 0.875, 0.875, 0.3021], ["In", 0.0, 0.0, 0.259], ["In", 0.25, 0.25, 0.259], ["In", 0.0, 0.5, 0.259], ["In", 0.25, 0.75, 0.259], ["In", 0.5, 0.0, 0.259], ["In", 0.75, 0.25, 0.259], ["In", 0.5, 0.5, 0.259], ["In", 0.75, 0.75, 0.259], ["As", 0.125, 0.375, 0.2158], ["As", 0.375, 0.125, 0.2158], ["As", 0.125, 0.875, 0.2158], ["As", 0.375, 0.625, 0.2158], ["As", 0.625, 0.375, 0.2158], ["As", 0.875, 0.125, 0.2158], ["As", 0.625, 0.875, 0.2158], ["As", 0.875, 0.625, 0.2158], ["In", 0.0, 0.25, 0.1726], ["In", 0.25, 0.0, 0.1726], ["In", 0.0, 0.75, 0.1726], ["In", 0.25, 0.5, 0.1726], ["In", 0.5, 0.25, 0.1726], ["In", 0.75, 0.0, 0.1726], ["In", 0.5, 0.75, 0.1726], ["In", 0.75, 0.5, 0.1726], ["As", 0.125, 0.125, 0.1295], ["As", 0.375, 0.375, 0.1295], ["As", 0.125, 0.625, 0.1295], ["As", 0.375, 0.875, 0.1295], ["As", 0.625, 0.125, 0.1295], ["As", 0.875, 0.375, 0.1295], ["As", 0.625, 0.625, 0.1295], ["As", 0.875, 0.875, 0.1295], ["In", 0.9948, 0.0107, 0.0866], ["In", 0.242, 0.2581, 0.0871], ["In", 0.9979, 0.4971, 0.0863], ["In", 0.2491, 0.753, 0.0873], ["In", 0.494, 0.0066, 0.0878], ["In", 0.7498, 0.251, 0.0878], ["In", 0.5034, 0.5002, 0.0857], ["In", 0.7501, 0.7447, 0.0861], ["As", 0.1024, 0.3599, 0.0404], ["As", 0.3749, 0.14, 0.0456], ["As", 0.1263, 0.8888, 0.0456], ["As", 0.3809, 0.6366, 0.0438], ["As", 0.6331, 0.3759, 0.0443], ["As", 0.8661, 0.1291, 0.0419], ["As", 0.6212, 0.8779, 0.0468], ["As", 0.868, 0.6143, 0.0418], ["In", 0.9402, 0.2635, 0.9894], ["In", 0.2557, 0.0099, 0.0045], ["In", 0.9886, 0.7627, 0.0098], ["In", 0.224, 0.5165, 0.0179], ["In", 0.53, 0.2296, 0.004], ["In", 0.7461, 0.9902, 0.0022], ["In", 0.4738, 0.8002, 0.0022], ["In", 0.737, 0.5029, 0.9946], ["O", 0.1345, 0.0028, 0.6273], ["O", 0.4038, 0.5375, 0.6301], ["Al", 0.8273, 0.9641, 0.7764], ["O", 0.386, 0.6867, 0.8823], ["Al", 0.0369, 0.894, 0.5215], ["O", 0.5452, 0.8766, 0.749], ["O", 0.3934, 0.6842, 0.5743], ["O", 0.8721, 0.8587, 0.986], ["O", 0.2435, 0.3036, 0.9278], ["O", 0.8321, 0.1689, 0.5327], ["Si", 0.7697, 0.6963, 0.8053], ["O", 0.706, 0.404, 0.5644], ["O", 0.3971, 0.9421, 0.9789], ["O", 0.8758, 0.5844, 0.9019], ["O", 0.6463, 0.0669, 0.8842], ["O", 0.516, 0.3755, 0.5396], ["Si", 0.1013, 0.0381, 0.5855], ["Al", 0.4137, 0.5472, 0.8797], ["O", 0.86, 0.3576, 0.8845], ["O", 0.8954, 0.2378, 0.4634], ["O", 0.2823, 0.0365, 0.5147], ["Al", 0.9131, 0.3531, 0.8345], ["Si", 0.451, 0.967, 0.5738], ["Si", 0.0926, 0.5102, 0.6129], ["O", 0.5751, 0.0024, 0.5636], ["O", 0.6846, 0.5569, 0.8721], ["Al", 0.777, 0.3186, 0.9239], ["O", 0.5621, 0.5564, 0.5811], ["O", 0.8603, 0.7767, 0.9083], ["Si", 0.8387, 0.2694, 0.5033], ["Si", 0.1667, 0.4401, 0.5322], ["O", 0.8359, 0.7168, 0.6618], ["O", 0.6379, 0.3997, 0.8277], ["O", 0.8889, 0.4002, 0.9565], ["O", 0.7706, 0.7297, 0.8498], ["Si", 0.5822, 0.4249, 0.5783], ["O", 0.7418, 0.9738, 0.9437], ["O", 0.6141, 0.276, 0.7678], ["O", 0.5255, 0.7171, 0.6326], ["Si", 0.3878, 0.7509, 0.5352], ["O", 0.1805, 0.1384, 0.5702], ["Si", 0.4535, 0.9153, 0.7173], ["O", 0.6016, 0.6093, 0.9857], ["Al", 0.3884, 0.2671, 0.9224], ["Al", 0.8819, 0.8168, 0.6335], ["Si", 0.1988, 0.645, 0.7657], ["Si", 0.6877, 0.2972, 0.8048], ["Si", 0.346, 0.2386, 0.8197], ["Al", 0.2183, 0.2501, 0.4907], ["O", 0.6885, 0.4231, 0.9451], ["O", 0.0549, 0.1708, 0.752], ["O", 0.0769, 0.4334, 0.9069], ["O", 0.8653, 0.5933, 0.4707], ["Si", 0.6769, 0.9232, 0.5737], ["O", 0.0268, 0.6832, 0.8502], ["O", 0.0305, 0.2765, 0.833], ["O", 0.4869, 0.5418, 0.8361], ["O", 0.4431, 0.3042, 0.7179], ["Si", 0.5708, 0.636, 0.9428], ["Si", 0.0886, 0.1872, 0.708], ["Si", 0.8817, 0.0577, 0.5507], ["O", 0.7863, 0.9935, 0.5735], ["O", 0.6448, 0.2523, 0.9126], ["O", 0.3114, 0.3252, 0.4629], ["O", 0.1362, 0.6608, 0.998], ["Al", 0.9371, 0.4542, 0.9106], ["O", 0.4395, 0.1326, 0.916], ["O", 0.4727, 0.3361, 0.8898], ["O", 0.1879, 0.7756, 0.7681], ["Si", 0.1714, 0.6548, 0.9536], ["O", 0.1714, 0.5406, 0.648], ["O", 0.45, 0.1799, 0.8389], ["Al", 0.3942, 0.3724, 0.5058], ["Al", 0.4208, 0.3992, 0.6349], ["O", 0.6678, 0.8256, 0.5424], ["Al", 0.3774, 0.0114, 0.9333], ["O", 0.4787, 0.7381, 0.9458], ["Al", 0.2101, 0.8601, 0.7298], ["O", 0.1102, 0.9379, 0.4781], ["O", 0.2331, 0.4211, 0.7089], ["O", 0.5311, 0.8981, 0.679], ["O", 0.4961, 0.7233, 0.5084], ["O", 0.817, 0.3091, 0.8012], ["O", 0.3091, 0.93, 0.4501], ["O", 0.9664, 0.9778, 0.7708], ["O", 0.3295, 0.3092, 0.6495], ["Si", 0.7385, 0.4654, 0.694], ["Si", 0.3725, 0.7698, 0.9158], ["O", 0.2264, 0.1913, 0.7089], ["Si", 0.6225, 0.528, 0.833], ["O", 0.6974, 0.518, 0.5063], ["Al", 0.4008, 0.489, 0.7933], ["Si", 0.9707, 0.4002, 0.6739], ["Al", 0.3121, 0.3092, 0.6977], ["O", 0.1867, 0.0004, 0.7519], ["Si", 0.7353, 0.5988, 0.472], ["O", 0.5071, 0.4671, 0.7617], ["O", 0.2966, 0.4594, 0.5243], ["O", 0.0475, 0.079, 0.6873], ["O", 0.6747, 0.692, 0.9227], ["O", 0.0382, 0.1862, 0.9525], ["O", 0.1483, 0.4456, 0.5775], ["Si", 0.7627, 0.6609, 0.8895], ["O", 0.9468, 0.9254, 0.651], ["O", 0.9945, 0.4324, 0.6293], ["O", 0.2411, 0.2212, 0.8499], ["O", 0.8262, 0.1879, 0.9418], ["O", 0.6679, 0.1985, 0.8362], ["O", 0.2502, 0.0775, 0.9482], ["O", 0.6625, 0.8744, 0.6168], ["O", 0.8907, 0.6627, 0.7925], ["Al", 0.8621, 0.8943, 0.937], ["O", 0.0333, 0.7453, 0.5285], ["O", 0.0932, 0.588, 0.7863], ["O", 0.3116, 0.1769, 0.7818], ["O", 0.8539, 0.1235, 0.873], ["Si", 0.4706, 0.6243, 0.6059], ["O", 0.9775, 0.0858, 0.5806], ["O", 0.8895, 0.8564, 0.4497], ["O", 0.1007, 0.5386, 0.5101], ["Si", 0.672, 0.8478, 0.7416], ["O", 0.0502, 0.6248, 0.5931], ["O", 0.7507, 0.9518, 0.7352], ["Al", 0.1458, 0.6725, 0.5055], ["O", 0.1935, 0.1331, 0.4597], ["O", 0.1046, 0.0778, 0.8169], ["O", 0.641, 0.3905, 0.7085], ["O", 0.9646, 0.9815, 0.9246], ["O", 0.5088, 0.5331, 0.9206], ["O", 0.2911, 0.4783, 0.8867], ["O", 0.3074, 0.5892, 0.7827], ["O", 0.696, 0.7282, 0.4785], ["O", 0.0316, 0.2873, 0.686], ["Si", 0.0654, 0.9655, 0.6652], ["O", 0.3459, 0.8421, 0.7158], ["O", 0.9487, 0.4898, 0.8318], ["O", 0.3884, 0.0818, 0.5759], ["O", 0.766, 0.0136, 0.8167], ["Si", 0.2038, 0.4346, 0.9157], ["Si", 0.1144, 0.1838, 0.844], ["Si", 0.9935, 0.6039, 0.8151], ["Si", 0.2951, 0.1258, 0.5491], ["Si", 0.5419, 0.8472, 0.638], ["O", 0.4473, 0.9075, 0.6137], ["Si", 0.225, 0.0077, 0.4755], ["O", 0.7927, 0.5653, 0.7199], ["O", 0.1279, 0.8768, 0.6899], ["O", 0.1187, 0.9352, 0.5579], ["O", 0.065, 0.6805, 0.9303], ["Al", 0.8076, 0.4817, 0.5419], ["O", 0.8839, 0.3806, 0.5207], ["O", 0.0839, 0.144, 0.8878], ["Si", 0.9622, 0.6853, 0.5661], ["O", 0.5402, 0.3589, 0.6137], ["O", 0.925, 0.9792, 0.5172], ["O", 0.6752, 0.6035, 0.7999], ["O", 0.216, 0.5229, 0.9529], ["O", 0.6292, 0.1172, 0.9785], ["O", 0.7078, 0.2917, 0.487], ["Si", 0.0742, 0.0528, 0.7734], ["O", 0.5052, 0.4156, 0.4736], ["Al", 0.9737, 0.6985, 0.8941], ["O", 0.0275, 0.4945, 0.699], ["Al", 0.693, 0.1095, 0.9324], ["Al", 0.6189, 0.3936, 0.5042], ["O", 0.3741, 0.8959, 0.9051], ["O", 0.1225, 0.3278, 0.5126], ["O", 0.5739, 0.9096, 0.4792], ["O", 0.6718, 0.5718, 0.4333], ["O", 0.8392, 0.3907, 0.6786], ["Al", 0.5476, 0.1933, 0.8741], ["O", 0.1881, 0.6254, 0.7194], ["O", 0.2749, 0.7274, 0.5128], ["O", 0.9083, 0.7884, 0.5868], ["O", 0.3265, 0.2365, 0.5258], ["Si", 0.7503, 0.6576, 0.689], ["Si", 0.7433, 0.0918, 0.8517], ["O", 0.2691, 0.7379, 0.9435], ["Al", 0.5594, 0.3849, 0.927], ["O", 0.1255, 0.6817, 0.4558], ["O", 0.6802, 0.7509, 0.7103], ["Si", 0.1593, 0.52, 0.6945], ["Al", 0.9465, 0.1161, 0.9124], ["O", 0.6887, 0.5592, 0.6642], ["O", 0.737, 0.8059, 0.7812], ["O", 0.8719, 0.6002, 0.5526], ["O", 0.4625, 0.3264, 0.9611], ["Si", 0.6044, 0.8013, 0.5029], ["O", 0.3567, 0.3675, 0.8121], ["Si", 0.5451, 0.3591, 0.7395], ["Al", 0.2989, 0.099, 0.7429], ["O", 0.403, 0.8813, 0.543], ["O", 0.4133, 0.0394, 0.7234], ["Al", 0.1599, 0.1753, 0.9289]]}, "structure_after_r2scan": {"lattice_angstrom": [[12.219, 0.0, 0.0], [0.0, 12.219, 0.0], [0.0, 0.0, 35.388]], "sites_fractional": [["In", 0.9853, 0.9693, 0.4326], ["In", 0.2583, 0.2451, 0.4176], ["In", 0.0077, 0.5391, 0.4477], ["In", 0.2389, 0.7626, 0.4322], ["In", 0.4775, 0.9566, 0.4384], ["In", 0.7649, 0.2547, 0.4292], ["In", 0.5166, 0.5013, 0.4274], ["In", 0.7716, 0.7684, 0.4231], ["As", 0.1119, 0.3853, 0.3952], ["As", 0.3954, 0.1106, 0.3886], ["As", 0.1267, 0.8803, 0.3847], ["As", 0.3727, 0.6275, 0.3935], ["As", 0.6313, 0.367, 0.3854], ["As", 0.8767, 0.1125, 0.3889], ["As", 0.6158, 0.8725, 0.3876], ["As", 0.8894, 0.621, 0.3866], ["In", 0.9984, 0.2505, 0.3473], ["In", 0.2549, 0.0032, 0.3443], ["In", 0.0021, 0.7503, 0.3439], ["In", 0.244, 0.4987, 0.3479], ["In", 0.5029, 0.2474, 0.3437], ["In", 0.7462, 0.9981, 0.3449], ["In", 0.4957, 0.7446, 0.345], ["In", 0.7557, 0.5036, 0.3455], ["As", 0.125, 0.125, 0.3021], ["As", 0.375, 0.375, 0.3021], ["As", 0.125, 0.625, 0.3021], ["As", 0.375, 0.875, 0.3021], ["As", 0.625, 0.125, 0.3021], ["As", 0.875, 0.375, 0.3021], ["As", 0.625, 0.625, 0.3021], ["As", 0.875, 0.875, 0.3021], ["In", 0.0, 0.0, 0.259], ["In", 0.25, 0.25, 0.259], ["In", 0.0, 0.5, 0.259], ["In", 0.25, 0.75, 0.259], ["In", 0.5, 0.0, 0.259], ["In", 0.75, 0.25, 0.259], ["In", 0.5, 0.5, 0.259], ["In", 0.75, 0.75, 0.259], ["As", 0.125, 0.375, 0.2158], ["As", 0.375, 0.125, 0.2158], ["As", 0.125, 0.875, 0.2158], ["As", 0.375, 0.625, 0.2158], ["As", 0.625, 0.375, 0.2158], ["As", 0.875, 0.125, 0.2158], ["As", 0.625, 0.875, 0.2158], ["As", 0.875, 0.625, 0.2158], ["In", 0.0, 0.25, 0.1726], ["In", 0.25, 0.0, 0.1726], ["In", 0.0, 0.75, 0.1726], ["In", 0.25, 0.5, 0.1726], ["In", 0.5, 0.25, 0.1726], ["In", 0.75, 0.0, 0.1726], ["In", 0.5, 0.75, 0.1726], ["In", 0.75, 0.5, 0.1726], ["As", 0.125, 0.125, 0.1295], ["As", 0.375, 0.375, 0.1295], ["As", 0.125, 0.625, 0.1295], ["As", 0.375, 0.875, 0.1295], ["As", 0.625, 0.125, 0.1295], ["As", 0.875, 0.375, 0.1295], ["As", 0.625, 0.625, 0.1295], ["As", 0.875, 0.875, 0.1295], ["In", 0.9977, 0.0065, 0.0863], ["In", 0.2423, 0.2586, 0.0863], ["In", 0.9969, 0.4991, 0.0853], ["In", 0.2488, 0.7522, 0.0861], ["In", 0.4941, 0.0065, 0.0865], ["In", 0.7474, 0.2524, 0.0868], ["In", 0.5021, 0.501, 0.0847], ["In", 0.75, 0.7443, 0.0851], ["As", 0.1015, 0.3589, 0.0404], ["As", 0.3758, 0.1411, 0.0441], ["As", 0.1264, 0.8864, 0.0438], ["As", 0.3787, 0.6347, 0.0417], ["As", 0.6312, 0.3776, 0.0429], ["As", 0.8624, 0.1203, 0.0439], ["As", 0.6168, 0.8733, 0.0456], ["As", 0.8644, 0.6128, 0.0407], ["In", 0.9364, 0.2491, 0.9913], ["In", 0.2538, 0.012, 0.003], ["In", 0.9866, 0.7598, 0.0086], ["In", 0.2209, 0.5146, 0.0151], ["In", 0.5305, 0.2309, 0.0015], ["In", 0.7433, 0.9863, 0.0015], ["In", 0.4705, 0.7962, 0.9997], ["In", 0.7417, 0.4927, 0.9908], ["O", 0.1256, 0.988, 0.6312], ["O", 0.3868, 0.5213, 0.6281], ["Al", 0.8175, 0.9498, 0.7754], ["O", 0.3815, 0.6843, 0.8799], ["Al", 0.0332, 0.8809, 0.5255], ["O", 0.5466, 0.8581, 0.7502], ["O", 0.3858, 0.6745, 0.5739], ["O", 0.871, 0.8568, 0.9843], ["O", 0.242, 0.303, 0.9265], ["O", 0.835, 0.1544, 0.5324], ["Si", 0.7661, 0.6907, 0.8029], ["O", 0.7007, 0.3961, 0.5694], ["O", 0.395, 0.9405, 0.9782], ["O", 0.8726, 0.5831, 0.8975], ["O", 0.6482, 0.0665, 0.8833], ["O", 0.5139, 0.3623, 0.5419], ["Si", 0.0898, 0.0268, 0.59], ["Al", 0.4117, 0.5465, 0.8768], ["O", 0.8637, 0.3476, 0.8826], ["O", 0.8952, 0.2458, 0.4653], ["O", 0.2639, 0.0571, 0.5172], ["Al", 0.9074, 0.3234, 0.8316], ["Si", 0.4317, 0.9505, 0.5773], ["Si", 0.0871, 0.4862, 0.6131], ["O", 0.5548, 0.9898, 0.5677], ["O", 0.6821, 0.5566, 0.8673], ["Al", 0.7853, 0.321, 0.925], ["O", 0.5517, 0.5436, 0.5822], ["O", 0.855, 0.7746, 0.906], ["Si", 0.8377, 0.2623, 0.5063], ["Si", 0.1623, 0.4217, 0.5311], ["O", 0.8474, 0.6879, 0.6655], ["O", 0.6456, 0.4017, 0.8209], ["O", 0.8673, 0.3824, 0.9653], ["O", 0.7695, 0.7302, 0.8465], ["Si", 0.5752, 0.4125, 0.5813], ["O", 0.7381, 0.9716, 0.943], ["O", 0.6077, 0.2643, 0.7654], ["O", 0.513, 0.6969, 0.6348], ["Si", 0.3801, 0.743, 0.5352], ["O", 0.1644, 0.1341, 0.5778], ["Si", 0.4463, 0.8929, 0.7211], ["O", 0.6031, 0.6032, 0.9831], ["Al", 0.3885, 0.2658, 0.9208], ["Al", 0.8914, 0.7902, 0.6382], ["Si", 0.1901, 0.6219, 0.7654], ["Si", 0.6836, 0.2898, 0.8012], ["Si", 0.3444, 0.2208, 0.8201], ["Al", 0.2257, 0.2172, 0.4968], ["O", 0.6903, 0.4332, 0.938], ["O", 0.0499, 0.1536, 0.7552], ["O", 0.0759, 0.4349, 0.9019], ["O", 0.8639, 0.5851, 0.4731], ["Si", 0.6609, 0.9158, 0.5777], ["O", 0.0213, 0.6638, 0.8488], ["O", 0.0341, 0.2664, 0.8299], ["O", 0.4829, 0.5313, 0.8332], ["O", 0.4326, 0.282, 0.7177], ["Si", 0.5703, 0.6296, 0.9403], ["Si", 0.0804, 0.1674, 0.7108], ["Si", 0.8709, 0.0423, 0.5538], ["O", 0.7673, 0.9906, 0.5761], ["O", 0.65, 0.2506, 0.9136], ["O", 0.3252, 0.2866, 0.4697], ["O", 0.1324, 0.6574, 0.9955], ["Al", 0.9464, 0.4647, 0.8844], ["O", 0.4416, 0.1307, 0.9173], ["O", 0.4772, 0.3261, 0.8872], ["O", 0.1706, 0.7509, 0.77], ["Si", 0.1678, 0.654, 0.951], ["O", 0.1657, 0.5134, 0.6486], ["O", 0.4472, 0.1621, 0.8397], ["Al", 0.3914, 0.3605, 0.5094], ["Al", 0.4062, 0.3845, 0.635], ["O", 0.6581, 0.8188, 0.546], ["Al", 0.3765, 0.0088, 0.9321], ["O", 0.4775, 0.7323, 0.9436], ["Al", 0.2036, 0.8409, 0.7342], ["O", 0.1067, 0.9256, 0.4823], ["O", 0.2237, 0.3971, 0.7105], ["O", 0.5153, 0.8754, 0.6812], ["O", 0.4907, 0.7213, 0.5094], ["O", 0.8141, 0.2913, 0.797], ["O", 0.3092, 0.9232, 0.4569], ["O", 0.9583, 0.9607, 0.7741], ["O", 0.3174, 0.2911, 0.6492], ["Si", 0.729, 0.4463, 0.6924], ["Si", 0.3713, 0.7663, 0.9139], ["O", 0.2182, 0.1689, 0.7105], ["Si", 0.6182, 0.5267, 0.8287], ["O", 0.6962, 0.5085, 0.5095], ["Al", 0.3957, 0.4712, 0.7919], ["Si", 0.9632, 0.3777, 0.6743], ["Al", 0.3023, 0.2864, 0.6976], ["O", 0.179, 0.9805, 0.7559], ["Si", 0.7345, 0.5927, 0.4762], ["O", 0.4972, 0.4519, 0.7584], ["O", 0.29, 0.452, 0.523], ["O", 0.0378, 0.0568, 0.6924], ["O", 0.6715, 0.6884, 0.9194], ["O", 0.0501, 0.1808, 0.9593], ["O", 0.1413, 0.4255, 0.5765], ["Si", 0.7589, 0.6598, 0.886], ["O", 0.9433, 0.9028, 0.6567], ["O", 0.989, 0.4083, 0.6297], ["O", 0.2396, 0.2075, 0.8509], ["O", 0.8336, 0.1795, 0.9375], ["O", 0.6626, 0.1987, 0.8352], ["O", 0.2497, 0.0745, 0.9464], ["O", 0.6447, 0.8619, 0.6196], ["O", 0.8816, 0.6367, 0.792], ["Al", 0.8573, 0.8913, 0.9352], ["O", 0.0343, 0.7308, 0.5324], ["O", 0.0848, 0.5595, 0.7851], ["O", 0.3042, 0.157, 0.7834], ["O", 0.8548, 0.123, 0.8659], ["Si", 0.4578, 0.6101, 0.6059], ["O", 0.9637, 0.0673, 0.5854], ["O", 0.8868, 0.8528, 0.4501], ["O", 0.0934, 0.5211, 0.5094], ["Si", 0.6722, 0.8382, 0.7384], ["O", 0.0464, 0.604, 0.5954], ["O", 0.7444, 0.9465, 0.7326], ["Al", 0.1405, 0.657, 0.5068], ["O", 0.1839, 0.1183, 0.4583], ["O", 0.0979, 0.061, 0.8203], ["O", 0.6265, 0.3739, 0.7043], ["O", 0.9586, 0.9768, 0.9206], ["O", 0.5061, 0.5298, 0.9172], ["O", 0.2932, 0.4722, 0.8844], ["O", 0.2983, 0.5693, 0.7834], ["O", 0.6965, 0.7221, 0.4831], ["O", 0.0227, 0.2649, 0.6876], ["Si", 0.0616, 0.9464, 0.6693], ["O", 0.3412, 0.8171, 0.7244], ["O", 0.9467, 0.4697, 0.8336], ["O", 0.3665, 0.0625, 0.5835], ["O", 0.7519, 0.0076, 0.8139], ["Si", 0.2019, 0.4324, 0.9127], ["Si", 0.113, 0.1726, 0.8443], ["Si", 0.9881, 0.5864, 0.8134], ["Si", 0.2817, 0.1264, 0.5586], ["Si", 0.5266, 0.8275, 0.6398], ["O", 0.4288, 0.8822, 0.6154], ["Si", 0.2176, 0.9997, 0.4786], ["O", 0.7776, 0.542, 0.7214], ["O", 0.1301, 0.8593, 0.6927], ["O", 0.1159, 0.9298, 0.5606], ["O", 0.0626, 0.6879, 0.9281], ["Al", 0.8021, 0.4713, 0.5464], ["O", 0.8809, 0.3697, 0.527], ["O", 0.0754, 0.1485, 0.8891], ["Si", 0.9613, 0.6706, 0.569], ["O", 0.53, 0.347, 0.6165], ["O", 0.9149, 0.956, 0.523], ["O", 0.6618, 0.6109, 0.7965], ["O", 0.2101, 0.5214, 0.9497], ["O", 0.6369, 0.1202, 0.9787], ["O", 0.7057, 0.2845, 0.4904], ["Si", 0.0665, 0.0348, 0.7766], ["O", 0.501, 0.4131, 0.4766], ["Al", 0.9697, 0.6999, 0.892], ["O", 0.0197, 0.4723, 0.6995], ["Al", 0.6955, 0.1102, 0.9314], ["Al", 0.6148, 0.3864, 0.5064], ["O", 0.374, 0.893, 0.9043], ["O", 0.126, 0.3076, 0.5111], ["O", 0.5747, 0.9048, 0.4814], ["O", 0.6697, 0.5688, 0.4374], ["O", 0.8314, 0.3706, 0.679], ["Al", 0.5466, 0.1879, 0.8735], ["O", 0.1818, 0.6027, 0.7193], ["O", 0.2707, 0.7142, 0.511], ["O", 0.9124, 0.7743, 0.5908], ["O", 0.3215, 0.2379, 0.5383], ["Si", 0.7494, 0.6373, 0.6897], ["Si", 0.7382, 0.089, 0.8485], ["O", 0.2688, 0.7346, 0.9423], ["Al", 0.5636, 0.3818, 0.9233], ["O", 0.1172, 0.6715, 0.4577], ["O", 0.6823, 0.7378, 0.7085], ["Si", 0.1518, 0.4961, 0.695], ["Al", 0.9381, 0.1087, 0.907], ["O", 0.6888, 0.5438, 0.6624], ["O", 0.7489, 0.8014, 0.7774], ["O", 0.8663, 0.5912, 0.5554], ["O", 0.4645, 0.3283, 0.9586], ["Si", 0.602, 0.7963, 0.5054], ["O", 0.3582, 0.3488, 0.8115], ["Si", 0.535, 0.3428, 0.7367], ["Al", 0.2905, 0.0784, 0.7448], ["O", 0.3813, 0.8747, 0.5437], ["O", 0.4045, 0.0168, 0.7262], ["Al", 0.1569, 0.1747, 0.9296]]}, "definitions": "The barrier for holes is the channel's valence edge less the insulator's, and that for electrons is the insulator's conduction edge less the channel's. By our own rule, the glass's valence edge passes over one filled level for every 20 anions, which in oxides usually puts it 0.2 to 0.7 eV under the highest, and with nitrogen can put it further. Its conduction edge passes over up to as many empty levels that are spread over fewer than ten atoms.", "run_times": ["r²SCAN and HSE06 on the channel's crystal in our DFT code (8 atoms): 52 s on 16 vCPUs (AMD EPYC).", "melt, quench and vibrations of the glass with PET-MAD, 6 runs (112 atoms): 2,626 to 3,510 s each on 4 vCPUs (AMD EPYC).", "r²SCAN relaxation of the glass in our DFT code, 6 runs (112 atoms): 91 to 248 s each on 16 vCPUs (AMD EPYC, Intel Xeon).", "levels of the glass in our DFT code, once with HSE06 and twice with dielectric-dependent PBE0, 6 runs (112 atoms): 170 to 353 s each on 16 vCPUs (AMD EPYC, Intel Xeon).", "melt and quench of the insulator on the channel with PET-MAD, 10 runs (282 atoms): 1,444 to 2,206 s each on 16 vCPUs (AMD EPYC).", "r²SCAN relaxation of the stack in our DFT code, 10 runs (282 atoms): 277 to 1,041 s each on 16 vCPUs (AMD EPYC, Intel Xeon)."]}